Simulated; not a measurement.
{"title": "On δ-ZnCl₂(100), Sn(acac)₂ hands one acac to one Zn atom, and leaves with one of the surface's halogen atoms", "sort": "barrier of a ligand exchange", "process": "A model of a step in thermal atomic layer etching. Materials and reagents are varied systematically, so this pair needn't be a known or workable etch.", "equation": "Cl* + Sn(acac)₂ → acac* + SnCl(acac)", "notation": "A star marks what is bound to the surface. Each gas is the one written molecule, though some would condense or form dimers, as those of Al and Ga do strongly. acac is acetylacetonate.", "surface": "δ-ZnCl₂(100). The reacting atom is one of the top Zn atoms, chosen for its low coordination. It starts with 4 Cl as neighbours, of which no Cl is terminal. Only paths that hand the ligand to that atom were searched.", "series": [{"series": "On chlorides, heavier halides and chlorinated surfaces, Sn(acac)₂ hands one acac to a metal atom, and leaves with one of the surface's halogen atoms", "what_changes": "the surface", "here": "δ-ZnCl₂(100)"}], "method": {"slab": "The slab was cut from the crystal, at r²SCAN+rVV10's lattice, as a stoichiometric and nonpolar one whose ending the learned potential PET-MAD chose. Both its sides were relaxed in r²SCAN+rVV10 before its lowest atoms were held. For this record DFT relaxed all but the 25 held atoms of the slab's 72 (Zn₂₄Cl₄₈), in a periodic cell of 14.26 by 14.26 Å at 64° (1.82 nm²) that is 30 Å high.", "dft": "Plane-wave PAW DFT, with a cutoff of 540 eV (around which the plane waves fade out), the Γ point alone, Gaussian smearing of 0.02 eV and a dipole correction. Each gas is one molecule in a box, at the same cutoff. Structures were converged on r²SCAN+rVV10's own forces, to 0.03 eV/Å unless a doubt says otherwise, by our optimiser, in which a learned potential only chooses the next point. Each energy is then a single point with a search for lower electronic states, magnetic ones included. The values in HSE06-D3(BJ), rev-vdW-DF2, RPBE and ωB97M-V are such single points on r²SCAN+rVV10's structures, and not those methods' own minima or saddles. RPBE has no dispersion term, so can put a state that dispersion binds, as it does a large adsorbed molecule, far too high.", "search": "Paths were searched with the potential PET-MAD (PET-MAD-S 1.6, learned from r²SCAN without spin), with D3(BJ) added. From 64 choices of reacting atoms it relaxed 336 poses with the bonds half made, tried to climb from 50 of them to saddles, and drove the bonds from 30 other starts, and found 9 paths, repeats included. The choices were of these sorts: Sn goes to a bridging Cl of the same Zn atom; Sn goes to a bridging Cl that isn't bonded to that Zn atom. 2 of the lowest paths were then tried in the DFT run that was kept. The record gives one that runs downhill from the gas if there is one, and otherwise the lowest, preferring those without side reactions. A lower path, or another reaction altogether, may exist. Any barrier between the gas and the path's start wasn't searched for in DFT. Where a path's products lie above its saddle, it was ranked mostly by their energy in the potential. The potential also searched for deeper bound states, from about 30 starts in which the ligand had already passed. By the potential, none was deep enough for its rise to the products to exceed the path's largest. DFT relaxed the adsorbed complex from a given start, which one of this case's own DFT runs had met and passed over.", "zero_point_terms": "They are harmonic, from the vibrations of 16 atoms at and around the reacting bonds, with all the others held. None is given for a value whose free molecule isn't wholly among those atoms.", "warnings": "The optimiser's points go through the program's interface for dynamics, which can warn of a trajectory's energy whenever the search jumps to an unrelated structure. A real change of electronic state at a given structure shows against its single point, and is then listed as a doubt."}, "known_errors": ["This sort missed our check against the temperatures at which chlorosilanes begin to exchange Cl for F on fluoride powders, which tests only an order. Over 14 cases, the path's highest point over the free reagent in r²SCAN+rVV10 put 16 of 22 like pairs (73%) in the measured order, where the mark was 75% and chance gives 50%. No other reagent or sort of surface was tested. Si(CH₃)₄, which doesn't react, lay above SiCl₄ on 5 of the 5 fluorides that have both values, where the mark was 5 of 6. No single step's measured barrier was found.", "A search with twice the effort and another seed led DFT to a highest saddle or a product over 0.1 eV lower in 8 of 28 repeated cases (by up to 1.19 eV), and to another sort of outcome in 3. On bare oxides alone, it found a lower one in 4 of 7. A finer k-mesh changed 14 cases' energies by 0.003 eV on average (0.4% of their mean size), and by at most 0.01.", "Molecules and crystals passed our check of the changes between like cases, against measured or tabulated enthalpies, which include the vibrations that these energies lack. r²SCAN+rVV10's mean errors, with their shares of the enthalpies' mean size, were 0.17 eV (5%) for 19 sublimations of halides, 0.10 eV (9%) for 13 gaseous dimers and adducts, 0.31 eV (33%) for 9 gas reactions that each exchange two to four F for Cl (half of it from InF₃ alone) and 0.33 eV (35%) for 4 reactions that form gaseous acetylacetonates. In the first two groups its values mostly lie above the enthalpies. On r²SCAN+rVV10's structures the four shares were 4, 8, 50 and 52% in HSE06-D3(BJ); 11, 10, 39 and 46% in rev-vdW-DF2; 43, 42, 41 and 53% in RPBE; 4, 5, 35 and 24% in ωB97M-V.", "Energies are electronic ones, extrapolated to no smearing, with no zero-point, thermal or entropy terms and no spin–orbit coupling. They hold for this slab and coverage, and the slab's size wasn't varied for this case."], "doubts": ["Some of these results are doubtful; see the notes after them."], "reacting_bonds": {"site_and_mechanism": "Sn goes to a bridging Cl of the same Zn atom", "bonds_to_form": ["O80–Zn21", "Sn73–Cl63"], "bonds_to_break": ["Sn73–O74", "Sn73–O80"], "bonds_free_to_break_or_stay": ["Cl63–Zn11", "Cl63–Zn21"]}, "outcome": "No saddle was found. The path rose to a shallow minimum 0.97 eV above its start. So as far as it was followed, the step needs only the rise to the path's end. The rest of the way to the gas wasn't calculated.", "values": [{"quantity": "rise with no saddle", "definition": "The energy of the path's end less that of the adsorbed complex. r²SCAN+rVV10 found no saddle on the way. The other methods didn't test for one.", "eV": {"r²SCAN+rVV10": 1.19, "HSE06-D3(BJ)": 1.07, "rev-vdW-DF2": 1.09, "RPBE": 1.34, "ωB97M-V": 1.12}, "agreement": "The slab's 4 methods with dispersion span 0.12 eV, or 10% of r²SCAN+rVV10's value.", "zero_point_term_to_add_eV": {"r²SCAN+rVV10": -0.01}}, {"quantity": "largest rise", "definition": "Each method's own largest rise from one state to a later one, between the reactants and the products, among the states that it calculated. In r²SCAN+rVV10 it's from the adsorbed complex to the path's end.", "eV": {"r²SCAN+rVV10": 1.19, "HSE06-D3(BJ)": 1.15, "rev-vdW-DF2": 1.09, "RPBE": 1.95, "ωB97M-V": 1.15}, "agreement": "The slab's 4 methods with dispersion span 0.10 eV, or 8% of r²SCAN+rVV10's value.", "zero_point_term_to_add_eV": {"r²SCAN+rVV10": -0.01}}, {"quantity": "adsorption energy", "definition": "The energy of the adsorbed complex less that of the reactants apart. It's negative where the gas binds, before it reacts. Only places near the reacting sites were searched.", "eV": {"r²SCAN+rVV10": -0.76, "HSE06-D3(BJ)": -0.82, "rev-vdW-DF2": -0.61, "RPBE": 0.6, "ωB97M-V": -0.82}, "agreement": "The slab's 4 methods with dispersion agree on the sign, and span 0.21 eV, or 28% of r²SCAN+rVV10's value. RPBE, without dispersion, has the opposite sign to r²SCAN+rVV10."}, {"quantity": "reaction energy", "definition": "The energy of the products apart less that of the reactants apart. It's negative where the step releases energy. The surface after was relaxed from this path's end, and may not be in its lowest form.", "eV": {"r²SCAN+rVV10": 0.34, "HSE06-D3(BJ)": 0.33, "rev-vdW-DF2": 0.39, "RPBE": 0.7, "ωB97M-V": 0.32}, "agreement": "The slab's 4 methods with dispersion agree on the sign, and span 0.07 eV, or 21% of r²SCAN+rVV10's value. RPBE, without dispersion, has the same sign as r²SCAN+rVV10."}, {"quantity": "reaction energy before anything leaves", "definition": "The energy of the path's end less that of the reactants apart.", "eV": {"r²SCAN+rVV10": 0.43, "HSE06-D3(BJ)": 0.25, "rev-vdW-DF2": 0.48, "RPBE": 1.95, "ωB97M-V": 0.3}, "agreement": "The slab's 4 methods with dispersion agree on the sign, and span 0.23 eV, or 53% of r²SCAN+rVV10's value. RPBE, without dispersion, has the same sign as r²SCAN+rVV10."}, {"quantity": "desorption energy of what leaves", "definition": "The energy of the products apart less that of the path's end. It includes the surface's relaxation afterwards, and no barrier to it was searched for.", "eV": {"r²SCAN+rVV10": -0.1, "HSE06-D3(BJ)": 0.08, "rev-vdW-DF2": -0.09, "RPBE": -1.25, "ωB97M-V": 0.02}, "agreement": "The slab's 4 methods with dispersion disagree on the sign, and span 0.18 eV. RPBE, without dispersion, has the same sign as r²SCAN+rVV10."}, {"quantity": "reaction energy once the surface has settled", "definition": "The same equation's energy, with the surface after in the lowest form that a separate search found for the ligand on that atom. It was relaxed by DFT, at a cutoff of 570 eV throughout, and no path to it was calculated. This record's doubts don't cover that form.", "eV": {"r²SCAN+rVV10": -0.11, "rev-vdW-DF2": -0.08, "RPBE": 0.25, "HSE06-D3(BJ)": -0.13, "ωB97M-V": -0.18}, "agreement": "The slab's 4 methods with dispersion agree on the sign, and span 0.10 eV, or 91% of r²SCAN+rVV10's value. RPBE, without dispersion, has the opposite sign to r²SCAN+rVV10."}], "states": {"about": "All of these are r²SCAN+rVV10's, unless a key names another method. An atom's number is its place in the cell, and a bonded neighbour is any atom within about 1.3 times the sum of the covalent radii, which at a saddle can be a mere contact. Energies count from the surface before the step, with any arriving gas far away. Stiff vibrations are the harmonic ones above 1300 cm⁻¹, of the atoms around the reacting bonds alone. A slab's gap and edges are those of the whole thin slab at its k-points, surface states and underside included, so they aren't the material's own. Where a molecule has no bound empty level, its LUMO is a state of its box. The dipole is the whole cell's, and is positive where its positive end is on top.", "in_order": [{"state": "the surface before the step", "is": "a minimum", "lengths_Å": {"Cl63–Zn11": 2.29, "Cl63–Zn21": 2.29}, "bonded_neighbours_Å": {"Zn11": "Cl46 2.26, Cl39 2.27, Cl63 2.29, Cl59 2.29", "Zn21": "Cl45 2.27, Cl48 2.27, Cl63 2.29, Cl62 2.31", "Cl63": "Zn11 2.29, Zn21 2.29"}, "bader_charges_e": {"Zn11": 1.2, "Zn21": 1.19, "Cl63": -0.59}, "gap_eV": {"r²SCAN+rVV10": 3.82, "HSE06-D3(BJ)": 4.74}, "band_edges_from_the_vacuum_eV": {"r²SCAN+rVV10": {"highest_filled": -7.2, "lowest_empty": -3.38}, "HSE06-D3(BJ)": {"highest_filled": -7.83, "lowest_empty": -3.09}}, "dipole_e_Å": 0.49}, {"state": "the arriving gas", "is": "a molecule of SnC₁₀H₁₄O₄", "lengths_Å": {"Sn73–O74": 2.26, "Sn73–O80": 2.15}, "stiff_vibrations_per_cm": [1401, 1562], "bonded_neighbours_Å": {"Sn73": "O80 2.15, O94 2.15, O74 2.26, O88 2.26", "O74": "C75 1.26, Sn73 2.26", "O80": "C78 1.28, Sn73 2.15"}, "bader_charges_e": {"Sn73": 1.45, "O74": -1.24, "O80": -1.25}, "homo_lumo_gap_eV": {"r²SCAN+rVV10": 3.74, "HSE06-D3(BJ)": 4.61}}, {"state": "the adsorbed complex", "is": "a minimum off the path, the lowest that was found with the gas whole, which may lie at another site", "energy_eV": -0.76, "lengths_Å": {"Sn73–O74": 2.55, "Sn73–O80": 2.13, "O74–Zn21": 2.09, "C75–Zn21": 3.02}, "stiff_vibrations_per_cm": [1386, 1538], "bonded_neighbours_Å": {"Zn21": "O74 2.09, Cl45 2.32, Cl62 2.39, Cl63 2.39, Cl48 2.47", "Sn73": "O80 2.13, O94 2.14, O88 2.20, O74 2.55", "O74": "C75 1.28, Zn21 2.09, Sn73 2.55", "C75": "O74 1.28, C77 1.40, C76 1.50", "O80": "C78 1.28, Sn73 2.13"}, "bader_charges_e": {"Zn21": 1.26, "Sn73": 1.48, "O74": -1.24, "C75": 0.81, "O80": -1.25, "sum over the atoms from the gas": 0.11}, "gap_eV": {"r²SCAN+rVV10": 3.1, "HSE06-D3(BJ)": 3.82}, "dipole_e_Å": 1.39, "other_bonds_since_the_reactants": "Zn21–O74 formed"}, {"state": "the path's start", "is": "a minimum", "energy_eV": -0.54, "lengths_Å": {"O80–Zn21": 2.12, "Sn73–Cl63": 3.04, "Sn73–O74": 2.31, "Sn73–O80": 2.32, "Cl63–Zn11": 2.27, "Cl63–Zn21": 2.37}}, {"state": "the path's end", "is": "a minimum", "energy_eV": 0.43, "lengths_Å": {"O80–Zn21": 1.89, "Sn73–Cl63": 2.62, "Sn73–O74": 4.06, "Sn73–O80": 4.72, "Cl63–Zn11": 2.27, "Cl63–Zn21": 2.9}, "stiff_vibrations_per_cm": [1379, 1652], "bonded_neighbours_Å": {"Zn11": "Cl46 2.25, Cl59 2.26, Cl63 2.27, Cl39 2.28", "Zn21": "O80 1.89, Cl45 2.35, Cl62 2.36, Cl48 2.43", "Cl63": "Zn11 2.27, Sn73 2.62", "Sn73": "O94 2.08, O88 2.09, Cl63 2.62", "O74": "C75 1.23", "O80": "C78 1.31, Zn21 1.89"}, "bader_charges_e": {"Zn11": 1.2, "Zn21": 1.27, "Cl63": -0.6, "Sn73": 1.4, "O74": -1.21, "O80": -1.24}, "gap_eV": {"r²SCAN+rVV10": 2.07, "HSE06-D3(BJ)": 3.09}, "dipole_e_Å": 1.02}, {"state": "the surface after the step", "is": "a minimum", "lengths_Å": {"O80–Zn21": 1.98}, "stiff_vibrations_per_cm": [1327, 1547], "bonded_neighbours_Å": {"Zn11": "O74 1.94, Cl46 2.26, Cl39 2.28, Cl59 2.29", "Zn21": "O80 1.98, O74 2.21, Cl48 2.29, Cl45 2.35, Cl62 2.46", "O74": "C75 1.32, Zn11 1.94, Zn21 2.21", "O80": "C78 1.26, Zn21 1.98"}, "bader_charges_e": {"Zn11": 1.25, "Zn21": 1.29, "O74": -1.25, "O80": -1.2}, "gap_eV": {"r²SCAN+rVV10": 3.66, "HSE06-D3(BJ)": 4.58}, "band_edges_from_the_vacuum_eV": {"r²SCAN+rVV10": {"highest_filled": -6.5, "lowest_empty": -2.84}, "HSE06-D3(BJ)": {"highest_filled": -7.06, "lowest_empty": -2.47}}, "dipole_e_Å": 1.19, "other_bonds_since_the_reactants": "Zn11–O74 and Zn21–O74 formed"}, {"state": "the leaving gas", "is": "a molecule of SnC₅H₇O₂Cl", "lengths_Å": {"Sn73–Cl63": 2.41}, "bonded_neighbours_Å": {"Cl63": "Sn73 2.41", "Sn73": "O88 2.13, O94 2.13, Cl63 2.41"}, "bader_charges_e": {"Cl63": -0.66, "Sn73": 1.33}, "homo_lumo_gap_eV": {"r²SCAN+rVV10": 3.69, "HSE06-D3(BJ)": 4.46}}]}, "structures": {"about": "Positions in Å of the reacting groups and the atoms that hold them, with the vacuum along +z. The minima and saddles are r²SCAN+rVV10's. The slab is periodic in its plane, so two bonded atoms may be printed a cell apart.", "the path's start": "Zn11 12.49 7.91 14.39; Zn21 11.81 11.87 15.25; Cl39 10.99 6.41 13.57; Cl45 13.82 12.44 14.26; Cl46 13.41 8.97 12.63; Cl48 10.82 11.80 12.92; Cl59 14.01 6.84 15.71; Cl62 10.29 13.56 15.83; Cl63 11.43 9.55 15.54; Sn73 12.25 9.83 18.45; O74 14.53 9.80 18.04; C75 15.32 10.77 18.01; C76 16.79 10.46 18.05; C77 14.90 12.12 17.93; C78 13.65 12.54 17.52; C79 13.35 13.99 17.45; O80 12.68 11.72 17.17; H81 17.41 11.35 18.14; H82 17.04 9.94 17.12; H83 16.99 9.76 18.87; H84 15.64 12.89 18.10; H85 12.47 14.20 18.06; H86 13.10 14.29 16.44; H87 14.19 14.60 17.79; O88 10.31 10.95 18.39; C89 9.99 12.02 18.99; C90 8.61 12.55 18.74; C91 10.82 12.71 19.90; C92 12.06 12.29 20.37; C93 12.80 13.14 21.36; O94 12.67 11.20 20.05; H95 8.26 12.21 17.76; H96 8.57 13.64 18.79; H97 7.94 12.15 19.50; H98 10.44 13.64 20.30; H99 12.26 14.04 21.63; H100 13.77 13.41 20.93; H101 13.01 12.55 22.26", "the path's end": "Zn11 12.48 7.82 14.40; Zn21 11.88 12.18 15.26; Cl39 10.96 6.36 13.53; Cl45 13.91 12.46 14.10; Cl46 13.27 9.03 12.67; Cl48 10.85 11.79 13.10; Cl59 13.98 6.74 15.70; Cl62 10.24 13.75 15.88; Cl63 11.39 9.35 15.66; Sn73 9.94 7.96 17.34; O74 13.77 9.28 17.64; C75 14.79 9.96 17.66; C76 16.15 9.28 17.62; C77 14.81 11.41 17.70; C78 13.78 12.25 17.37; C79 13.96 13.73 17.47; O80 12.60 11.84 16.97; H81 16.85 9.74 18.33; H82 16.59 9.40 16.63; H83 16.04 8.22 17.84; H84 15.75 11.88 17.96; H85 13.18 14.15 18.11; H86 13.84 14.20 16.49; H87 14.94 14.01 17.86; O88 8.55 9.53 17.36; C89 8.78 10.73 17.80; C90 7.71 11.71 17.47; C91 9.89 11.12 18.53; C92 10.86 10.26 19.06; C93 11.94 10.79 19.93; O94 10.88 8.98 18.88; H95 7.60 11.78 16.38; H96 7.92 12.70 17.88; H97 6.75 11.35 17.85; H98 9.98 12.17 18.76; H99 11.83 11.85 20.14; H100 12.88 10.61 19.41; H101 11.97 10.22 20.86"}, "notes_on_the_results": {"doubts": ["What leaves is still bonded at the path's end (Zn11–Cl63), yet its leaving costs little or nothing. The surface's rearrangement afterwards probably hides that cost, so the desorption energy and the largest rise may be far too low.", "Another proposed path, which might be lower, came to nothing in DFT. The path has a hump, at which no saddle was found.", "This path leaves the surface 0.45 eV above its lowest form, so its reaction energy, and any rise to its products, overstate what the exchange has to cost."]}, "run_times": ["search for a molecule's low forms with the learned potential OrbMol-v2, 2 runs (16 to 29 atoms): 49 to 932 s each on 8 vCPUs (AMD EPYC, Intel Xeon).", "search for the step's paths with the learned potential PET-MAD and D3(BJ), 2 runs (101 atoms): 5,940 to 11,275 s each on 16 vCPUs (AMD EPYC).", "r²SCAN+rVV10 relaxation, with the learned potential PET-MAD choosing the steps, 17 runs (72 to 101 atoms): 28 to 344 s each on 16 vCPUs (AMD EPYC, AMD EPYC 9755, Intel Xeon).", "r²SCAN+rVV10 single point, with a search for lower electronic states, 19 runs (72 to 101 atoms): 53 to 243 s each on 16 vCPUs (AMD EPYC, AMD EPYC 9755, Intel Xeon, Intel Xeon Platinum 8488C).", "r²SCAN+rVV10 relaxation of a molecule in the DFT code, with the learned potential PET-MAD choosing the steps (29 atoms): 115 s on 16 vCPUs (AMD EPYC).", "r²SCAN+rVV10 single point of a molecule in the DFT code, with a search for lower electronic states, 2 runs (29 atoms): 32 to 47 s each on 16 vCPUs (AMD EPYC).", "r²SCAN+rVV10 search for saddles and their ends in the DFT code, with the learned potential PET-MAD choosing the steps, 2 runs (101 atoms): 5,518 to 9,515 s each on 16 vCPUs (AMD EPYC).", "search for the lowest product with the learned potential PET-MAD and D3(BJ) (101 atoms): 272 s on 16 vCPUs (Intel Xeon).", "r²SCAN+rVV10 relaxation of a molecule in the DFT code, with the learned potential PET-MAD choosing the steps, 3 runs (16 atoms): 47 to 73 s each on 8 vCPUs (AMD EPYC, Intel Xeon).", "r²SCAN+rVV10 single point of a molecule in the DFT code, with a search for lower electronic states, 4 runs (16 atoms): 37 to 111 s each on 8 vCPUs (AMD EPYC, Intel Xeon).", "rev-vdW-DF2 single point of a molecule in the DFT code, with a search for lower electronic states, 2 runs (29 atoms): 26 to 32 s each on 16 vCPUs (AMD EPYC).", "RPBE single point of a molecule in the DFT code, with a search for lower electronic states, 2 runs (29 atoms): 13 to 17 s each on 16 vCPUs (AMD EPYC).", "HSE06-D3(BJ) single point of a molecule in the DFT code, with a search for lower electronic states, 4 runs (16 to 29 atoms): 11 to 13 s each on one H200.", "ωB97M-V single point of a molecule in the DFT code, with a search for lower electronic states, 3 runs (16 to 29 atoms): 20 to 29 s each on one H200.", "rev-vdW-DF2 single point of a molecule in the DFT code, with a search for lower electronic states, 2 runs (16 atoms): 26 to 49 s each on 8 vCPUs (AMD EPYC).", "RPBE single point of a molecule in the DFT code, with a search for lower electronic states, 2 runs (16 atoms): 15 to 24 s each on 8 vCPUs (AMD EPYC).", "rev-vdW-DF2 single point, with a search for lower electronic states, 6 runs (72 to 101 atoms): 39 to 121 s each on 16 vCPUs (AMD EPYC, AMD EPYC 9755).", "RPBE single point, with a search for lower electronic states, 6 runs (72 to 101 atoms): 20 to 79 s each on 16 vCPUs (AMD EPYC, AMD EPYC 9755, Intel Xeon).", "HSE06-D3(BJ) single point, with a search for lower electronic states, 5 runs (72 to 101 atoms): 12 to 28 s each on one H100.", "ωB97M-V single point, with a search for lower electronic states, 4 runs (72 to 101 atoms): 38 to 49 s each on one H100.", "r²SCAN+rVV10 force constants by finite differences in the DFT code, 8 runs (29 to 101 atoms): 258 to 3,289 s each on 16 vCPUs (AMD EPYC, Intel Xeon, Intel Xeon 6975P-C).", "r²SCAN+rVV10 force constants by finite differences in the DFT code (16 atoms): 102 s on 8 vCPUs (AMD EPYC).", "rev-vdW-DF2 single points on 3 structures in the DFT code, with a search for lower electronic states (101 atoms): 222 s on 16 vCPUs (AMD EPYC).", "RPBE single points on 3 structures in the DFT code, with a search for lower electronic states (101 atoms): 124 s on 16 vCPUs (AMD EPYC).", "HSE06-D3(BJ) single points on 3 structures in the DFT code, with a search for lower electronic states (101 atoms): 78 s on one H100.", "ωB97M-V single points on 3 structures in the DFT code, with a search for lower electronic states (101 atoms): 188 s on one H100.", "search for bound states with the learned potential PET-MAD and D3(BJ), 2 runs (101 atoms): 248 to 419 s each on 16 vCPUs (AMD EPYC).", "ωB97M-V single point, with a search for lower electronic states (72 atoms): 36 s on one H200.", "search for low forms with the learned potential PET-MAD and D3(BJ) (85 atoms): 1,106 s on 16 vCPUs (AMD EPYC).", "HSE06-D3(BJ) single point, with a search for lower electronic states (85 atoms): 405 s on 16 vCPUs (Intel Xeon).", "a run of the DFT code that needed more memory (85 atoms): 1,627 s on 16 vCPUs (Intel Xeon).", "ωB97M-V single point, with a search for lower electronic states (85 atoms): 691 s on 32 vCPUs (AMD EPYC).", "r²SCAN+rVV10 relaxation of a molecule in the DFT code, with the learned potential OrbMol-v2 choosing the steps, 2 runs (16 to 29 atoms): 29 to 823 s each on 16 vCPUs (AMD EPYC).", "ωB97M-V single point of a molecule in the DFT code, with a search for lower electronic states (16 atoms): 20 s on one H100."]}